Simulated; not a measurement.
{"series": "Substitutes for Al, and its vacancy, at the 90° Shockley partial (Al core; double period) in AlSb", "what_changes": "the defect", "about": "These values are gathered from the members' own records, and the series may have further members that aren't given here. A pair of members is compared in the methods that have both. The methods disagree on it if two put it in opposite orders, each by more than any stated margin, and it's otherwise too close to tell if one is within that margin. Signs are counted likewise. A percentage is null where the mean size is within the margin. Agreement between methods doesn't show that they're right.", "quantities": [{"quantity": "the binding energy at the best place found, with the Fermi level at mid-gap unless a note says otherwise, in eV (positive for attraction)", "methods_and_checks": ["Plane-wave PAW DFT, on periodic arrays of dislocations 1 to 4 nm apart. r²SCAN relaxed the structures, and the other methods are single points. This kind of calculation missed its small check against measurements. In Si, r²SCAN binds neutral O 44% and neutral B 90% more strongly than measured, and neutral Au 53% more weakly, though measurements average over sites. A weaker check of sites, mostly against images of nitride alloys, passed with 9 of 10: in eight cases in GaN, AlN and diamond (four from one experiment) r²SCAN puts the solute on the observed side of the core, as its size alone would, and in GaN it picks the dislocation that gathers more Al, but not the one that gathers more Mg. Binding energies in other hosts, and the charge levels, are unchecked."], "members": [{"member": "vacancy", "note": "Its charge is +1 at the core and −2 in the perfect crystal. Its record lists doubts.", "r²SCAN": 1.22, "HSE06": 1.45, "dielectric-dependent r²SCAN hybrid": 1.33}, {"member": "Be", "note": "Its charge is −1 at the core and −1 in the perfect crystal. Its record lists doubts."}, {"member": "B", "r²SCAN": 0.45, "HSE06": 0.43, "dielectric-dependent r²SCAN hybrid": 0.46}, {"member": "C", "note": "Its charge is +1 at the core and 0 in the perfect crystal. The guest has left its site and is bonded to Al, as when it changes places with a neighbour, both at the core and in the perfect crystal. Its record lists doubts.", "r²SCAN": 1.54, "HSE06": 1.68, "dielectric-dependent r²SCAN hybrid": 1.64}, {"member": "Mg", "note": "Its charge is −1 at the core and −1 in the perfect crystal. Its record lists doubts.", "r²SCAN": 0.11, "HSE06": 0.11, "dielectric-dependent r²SCAN hybrid": 0.11}, {"member": "Si", "note": "Its charge is +1 at the core and +1 in the perfect crystal. Its record lists doubts.", "r²SCAN": 0.93, "HSE06": 0.91, "dielectric-dependent r²SCAN hybrid": 0.96}, {"member": "P", "note": "The guest has left its site and is bonded to Al, as when it changes places with a neighbour, both at the core and in the perfect crystal. Its record lists doubts.", "r²SCAN": 1.17, "HSE06": 1.21, "dielectric-dependent r²SCAN hybrid": 1.25}, {"member": "Ti", "r²SCAN": 0.41, "HSE06": 0.41, "dielectric-dependent r²SCAN hybrid": 0.42}, {"member": "Cr", "note": "Its charge is 0 at the core and −1 in the perfect crystal.", "r²SCAN": 0.42, "HSE06": 0.45, "dielectric-dependent r²SCAN hybrid": 0.42}, {"member": "Mn", "note": "Its charge is −1 at the core and −1 in the perfect crystal. Its record lists doubts.", "r²SCAN": 0.05, "HSE06": 0.08, "dielectric-dependent r²SCAN hybrid": 0.06}, {"member": "Fe", "note": "Its charge is −1 at the core and −1 in the perfect crystal. Its record lists doubts.", "r²SCAN": 0.02, "HSE06": 0.04, "dielectric-dependent r²SCAN hybrid": 0.02}, {"member": "Ni", "note": "Its charge is 0 at the core and −1 in the perfect crystal.", "r²SCAN": 0.53, "HSE06": 0.53, "dielectric-dependent r²SCAN hybrid": 0.46}, {"member": "Cu", "note": "Its charge is 0 at the core and −2 in the perfect crystal.", "r²SCAN": 0.44, "HSE06": 0.49, "dielectric-dependent r²SCAN hybrid": 0.47}, {"member": "Zn", "note": "Its charge is −1 at the core and −1 in the perfect crystal. Its record lists doubts.", "HSE06": -0.1}, {"member": "Ga", "HSE06": 0.19, "dielectric-dependent r²SCAN hybrid": 0.22}, {"member": "Ge", "note": "Its charge is +1 at the core and +1 in the perfect crystal. Its record lists doubts.", "r²SCAN": 1.02, "HSE06": 0.99, "dielectric-dependent r²SCAN hybrid": 1.05}, {"member": "As", "note": "Its charge is +1 at the core and 0 in the perfect crystal. The guest has left its site and is bonded to Al, as when it changes places with a neighbour, both at the core and in the perfect crystal. Its record lists doubts.", "r²SCAN": 1.19, "HSE06": 1.26, "dielectric-dependent r²SCAN hybrid": 1.29}, {"member": "Cd", "note": "Its charge is −1 at the core and −1 in the perfect crystal. Its record lists doubts.", "r²SCAN": 0.07, "HSE06": 0.08, "dielectric-dependent r²SCAN hybrid": 0.07}, {"member": "In", "r²SCAN": 0.21, "HSE06": 0.18, "dielectric-dependent r²SCAN hybrid": 0.2}, {"member": "Sn", "note": "Its charge is +1 at the core and +1 in the perfect crystal. Its record lists doubts.", "r²SCAN": 0.94, "HSE06": 0.92, "dielectric-dependent r²SCAN hybrid": 0.97}, {"member": "Sb", "note": "Its charge is +1 at the core and +1 in the perfect crystal. Its record lists doubts.", "r²SCAN": 1.37, "HSE06": 1.37, "dielectric-dependent r²SCAN hybrid": 1.44}, {"member": "Au", "note": "Its charge is 0 at the core and −2 in the perfect crystal.", "r²SCAN": 1.06, "HSE06": 1.07, "dielectric-dependent r²SCAN hybrid": 1.09}]}]}